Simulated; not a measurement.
{"formula": "Y7Zn", "space_group": "P4/mmm", "property": "orbital make-up of the electronic states", "method": {"name": "r²SCAN, with Löwdin's projections of the states", "program": "our DFT code", "known_error": "In our tests on 61 crystals, our DFT code and VASP agreed within 0.05 eV on a centre and 1 point on a share nine times in ten, but another choice of orbitals often changes a share by 10 to 60% of itself, and typically moves a centre by 0.1 eV, or by 0.3 for an early metal's d and 0.7 for a metal's p."}, "notes": ["Our DFT code projects the states on free atoms' orbitals, made orthogonal by Löwdin's method, and our own script averages over energy, so counts and shares are approximate.", "A shell's centre is the mean energy of the middle 80% of its filled states, over all its element's atoms, and its marks are the means around their 10% and 90% points. Its count includes its share of the bonds, so a formally empty shell has one too.", "In our tests against measurement (in arXiv:1505.05245 and arXiv:2007.11150), r²SCAN put the d states of Zn and Cd 1.6 to 3.2 eV too high.", "Energies are from the Fermi level, and states are counted down to −17 eV. A shell may have gaps between its marks, so its centre is a mean and needn't be a level. Weight in a distant band can pull a mark far out, and the centre too.", "Densities of states are of both spins, and are converged to about 5%, except beside narrow peaks and in dips. Those at the Fermi level are averaged over about 0.1 eV, so beside a steep edge they take in its tail.", "The rest of the states lies in shells that aren't named, such as most elements' outer s, or in no orbital, as between the atoms. Most metals' empty p shells aren't projected on, so their neighbours' counts and shares take in part of that weight.", "The d shell of Y is wide enough to take in part of the neighbours' states, so its weight in the filled states and at the Fermi level can be too high."], "caution": "The crystal's structure or ground state is in some doubt; see the notes after the results.", "values": {"filled_shells": {"Y 4d": {"electrons_per_atom": 2.1, "centre_eV": -1.02, "lower_mark_eV": -2.5, "upper_mark_eV": -0.2}, "Zn 3d": {"electrons_per_atom": 9.9, "centre_eV": -7.16, "lower_mark_eV": -7.2, "upper_mark_eV": -7.1}}, "states_at_the_fermi_level_per_eV_per_atom": 0.94, "mean_states_per_eV_per_atom_in_ranges_from_the_fermi_level": {"−1.5 to 0 eV": 1.05, "−0.3 to 0 eV": 1.03, "0 to 0.3 eV": 0.99, "0 to 1.5 eV": 1.27}, "shares_at_the_fermi_level_percent": {"Y 4d": 86, "the rest": 14}, "states_at_the_fermi_level_per_eV_per_atom_of_its_element": {"Y 4d": 0.92, "Zn 3d": 0.013}}, "structure": {"cell": {"a": 3.604, "c": 18.958}, "sites": [["Y", "1a", 0, 0, 0], ["Y", "2g", 0, 0, 0.2699], ["Y", "2h", 0.5, 0.5, 0.1362], ["Y", "2h", 0.5, 0.5, 0.4075], ["Zn", "1b", 0, 0, 0.5]], "relaxed_in": "r²SCAN", "starting_structure": "a calculated one from the Alexandria database"}, "ground_state": {"method": "r²SCAN", "program": "our DFT code", "energy_above_hull_meV_per_atom": 41, "magnetic_order": "antiferromagnetic"}, "repeats": [{"of": "the analysis of the shells", "report": ["VASP has no result. The electrons settled in another state when the bands were calculated."]}, {"of": "the analysis of the Fermi level", "report": ["VASP has no result. The electrons settled in another state when the bands were calculated."]}], "notes_on_the_results": {"notes": ["Within 1.5 eV of the Fermi level the density of states, per eV and atom and averaged over about 0.1 eV, is highest (1.95) at +1.10 eV. Within 1.5 eV of the Fermi level it is lowest (0.83) at −1.25 eV.", "The remaining notes are on the crystal's structure and ground state.", "DFT often gives a metal weak moments that the real one lacks, so this one's may not be real.", "In its magnetic order, a distortion shifts atoms by up to 0.02 Å, which is averaged out in the structure that is given."]}, "run_times": {"this_property": ["Our DFT code, r²SCAN single point with density of states, 2 runs (16 atoms, 648-point k-mesh for the density of states, spin-polarised): 10 min (150 k-points) and 25 min (360 k-points) on 16 vCPUs (AMD EPYC)."]}}